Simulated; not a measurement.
{"formula": "NiMoO4", "space_group": "P2/c", "property": "lattice thermal conductivity", "of": {"temperature_K": 600}, "method": {"name": "the phonons' Boltzmann equation with three-phonon, four-phonon and isotope scattering but none by spins, and wave-like tunnelling between branches, on forces from r²SCAN+U", "program": "The DFT code, phono3py 4.13 and FourPhonon 1.3, with our own scripts for the force constants"}, "notes": ["The crystal is taken as perfectly ordered, and any mixing of its elements on one kind of site, as in a solid solution, would usually lower the conductivity, and greatly if their masses differ widely.", "The conductivity is a mean over directions, for the perfect lattice as it is at 0 K, whether or not that survives to this temperature.", "The force constants were fitted to the forces in 58 randomly displaced supercells, with Born charges found by perturbation theory with PBEsol+U, on the crystal as relaxed in that.", "The forces are those of its antiferromagnetic order at 0 K. Heat that the spins carry is left out, and so is their scattering of phonons. In our test at 300 K, MnF₂, MnO and MnTe, and NiO and Fe₂O₃ with a U, came out at 0.7 to 1.4 times their measured conductivities, but Cr₂O₃ at 3.4 times.", "The strongest bonds set the cubic forces' share, which says little of a loosely held atom.", "The carriers' medians are weighted by the heat that each mode carries, and that of the free path needn't be the product of the other two. These medians follow whichever modes still carry the heat, so more scattering can raise them.", "Branches are counted from the lowest at each wavevector.", "The phonons' mesh has 729 wavevectors, and a listed mode's share of the heat is that of all its equivalent wavevectors together. The modes nearest Γ also stand for the longer waves that the mesh misses, so their shares, and those of the lowest frequencies, depend on the mesh.", "Tunnelling between branches is in the conductivity, and is left out of the shares of the heat and of the medians. Tunnelling isn't calculated again for any figure in grains, with one isotope or without four-phonon scattering.", "The grains' walls are taken to scatter every phonon.", "The heat capacity and the diffusivity too are the vibrations' alone.", "Wavevectors q are in the reciprocal axes of the conventional cell.", "The remaining notes are on the crystal's structure and ground state.", "In our tests on oxides of divalent Mn or Ni, the gap in r²SCAN with a U was mostly too narrow, by up to 1.8 eV.", "r²SCAN+U can choose the wrong magnetic order, or give one to a crystal that really has none."], "caution": "Some of these results are doubtful; see the notes after them.", "values": {"conductivity_W_per_m_K": 4.3, "conductivity_by_axis_W_per_m_K": {"a": 3.8, "b": 3.0, "c": 5.9}, "isotopically_pure_conductivity_W_per_m_K": 4.3, "conductivity_in_100_nm_grains_W_per_m_K": 3.6, "lattice_thermal_diffusivity_mm2_per_s": 1.2, "isochoric_heat_capacity_MJ_per_m3_K": 3.56, "heat_carriers": {"median_free_path_nm": 9.2, "median_speed_km_per_s": 3.5, "median_lifetime_ps": 2.5, "percent_of_heat_capacity_that_carries_half_the_heat": 1.5}, "frequency_below_which_heat_is_carried_cm-1": {"50%": 89, "90%": 263}, "percent_of_heat_by_frequency_cm-1": {"0 to 50": 21, "50 to 100": 36, "100 to 150": 21, "150 to 200": 8, "200 to 250": 4, "250 to 300": 3, "300 to 350": 2, "350 to 400": 1, "over 400": 5}, "percent_of_heat_by_branch": {"1": 23, "2": 29, "3": 21, "4": 6, "5": 3, "6": 2, "7 to 36": 16}, "modes_that_carry_the_most_heat": [{"branch": 3, "at": "q = (1/9, 0, 0)", "equivalent_wavevectors": 2, "frequency_cm-1": 51, "speed_km_per_s": 6.3, "lifetime_ps": 14, "percent_of_heat": 2.7}, {"branch": 3, "at": "q = (0, 0, 1/9)", "equivalent_wavevectors": 2, "frequency_cm-1": 57, "speed_km_per_s": 7.4, "lifetime_ps": 9.4, "percent_of_heat": 2.4}, {"branch": 3, "at": "q = (0, 1/9, 0)", "equivalent_wavevectors": 2, "frequency_cm-1": 42, "speed_km_per_s": 6.4, "lifetime_ps": 13, "percent_of_heat": 1.9}, {"branch": 2, "at": "q = (1/9, 1/9, 0)", "equivalent_wavevectors": 4, "frequency_cm-1": 40, "speed_km_per_s": 4.6, "lifetime_ps": 11, "percent_of_heat": 1.8}, {"branch": 2, "at": "q = (1/9, 0, 0)", "equivalent_wavevectors": 2, "frequency_cm-1": 32, "speed_km_per_s": 4.0, "lifetime_ps": 20, "percent_of_heat": 1.6}, {"branch": 1, "at": "q = (1/9, 1/9, 0)", "equivalent_wavevectors": 4, "frequency_cm-1": 32, "speed_km_per_s": 3.3, "lifetime_ps": 19, "percent_of_heat": 1.6}, {"branch": 2, "at": "q = (1/9, 0, −1/9)", "equivalent_wavevectors": 2, "frequency_cm-1": 39, "speed_km_per_s": 3.5, "lifetime_ps": 33, "percent_of_heat": 1.6}, {"branch": 3, "at": "q = (0, 1/9, 1/9)", "equivalent_wavevectors": 4, "frequency_cm-1": 69, "speed_km_per_s": 6.7, "lifetime_ps": 4.3, "percent_of_heat": 1.4}], "heat_capacity_weighted_anharmonic_linewidth_percent_of_frequency": 4.5, "cubic_forces_at_classical_thermal_displacements_percent_of_harmonic": 20, "four_phonon_percent_of_heat_carrying_phonons_scattering": 10, "tunnelling_percent_of_conductivity": 14}, "structure": {"cell": {"a": 4.603, "b": 5.687, "c": 4.871, "beta": 90.78}, "sites": [["Ni", "2e", 0, 0.161, 0.25], ["Mo", "2f", 0.5, 0.6862, 0.25], ["O", "4g", 0.2425, 0.1219, 0.9055], ["O", "4g", 0.2798, 0.3922, 0.4341]], "relaxed_in": "r²SCAN+U (U = 2.4 eV on Ni and 2.7 eV on Mo)", "starting_structure": "a calculated one from the Materials Project"}, "ground_state": {"method": "r²SCAN+U", "program": "dft", "energy_above_hull_meV_per_atom": 0, "magnetic_order": "antiferromagnetic"}, "notes_on_the_results": {"notes": ["The conductivity would be 10% higher without four-phonon scattering, and 1% lower in the relaxation-time approximation.", "Our own correction for the longest sound waves, which phono3py's mesh samples poorly, gives 10% of the conductivity.", "At 600 K its phonons are strongly damped. Heat then also shifts their frequencies, which is left out, and can change the value by a third or more.", "The fitted force constants give no imaginary phonon.", "Its harmonic spectrum, by frozen waves, leaves it unsettled whether any mode is imaginary. The lowest came out at 7i cm⁻¹ at q = (0, 1/2, 0)."], "on_the_method": {"known_error": "In our test of r²SCAN near 300 K on 7 crystals with such strongly damped phonons, it was typically a factor of 1.4 from the measured value, and mostly too low. None of those was a metal or a magnet, or held hydrogen."}}, "run_times": {"this_property": ["Drawing of randomly displaced supercells: 2 s on 4 vCPUs (AMD EPYC).", "r²SCAN+U single point, 62 runs (spin-polarised): from 62 s (72 atoms, 2×2×2 k-mesh) to 9.5 min (120 atoms, 6 k-points) on 16 vCPUs, summing to 4.0 h.", "PBEsol+U single point (24 atoms, 36 k-points, spin-polarised): 16 s on 4 vCPUs (AMD EPYC).", "PBEsol+U single point (24 atoms, 150 k-points, spin-polarised): 14 s on 16 vCPUs (AMD EPYC).", "PBEsol+U relaxation (24 atoms, 36 k-points, spin-polarised, 7 steps): 54 s on 16 vCPUs (Intel Xeon).", "PBEsol+U single point with band energies, 3 runs (24 atoms, 150 k-points, spin-polarised): from 16 s (bands at 22 k-points) to 36 s (bands at 52 k-points) on 16 vCPUs (AMD EPYC), summing to 75 s.", "PBEsol+U DFPT permittivity and Born charges with their ground state (24 atoms, 75 k-points, 144-point k-mesh for the field's response in a reduced basis, spin-polarised): 7.3 min on 16 vCPUs (Intel Xeon).", "phono3py and FourPhonon, phonon Boltzmann transport with three-phonon scattering and randomly sampled four-phonon processes, after a fit of force constants to given forces (12 atoms, 729 three-phonon q-points): 5.3 min on 16 vCPUs (AMD EPYC).", "Together these used 67 vCPU-hours."]}}